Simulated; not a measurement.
{"formula": "RbTb2CuS4", "space_group": "Cmcm", "property": "effective masses", "method": {"name": "r²SCAN without spin–orbit coupling or phonons, as the bare bands' conductivity masses, averaged over each edge's carriers at 300 K", "program": "Our DFT code and BoltzTraP2 26.3.1", "known_error": "We have no test with 4f electrons in the core, and in our tests against HSE06 with spin–orbit coupling, r²SCAN's mean masses were 8% off for the electrons of 12 semiconductors and 13% off for the holes of nine, which were mostly too light."}, "notes": ["A carrier's mass is the harmonic mean over directions.", "The distance to the next band is the least at one k-point, among the states within 0.1 eV of the edge.", "Real 4f levels, which are left out, can lie within the gap, and then take the place of a band edge.", "Coordinates of k are in the reciprocal axes of the conventional cell.", "The remaining notes are on the crystal's structure and ground state.", "Tb is calculated as trivalent, with its 4f electrons held in the core, so their moment and levels are left out. Its PAW file is pslibrary's, regenerated with an added f projector that was set by agreement with VASP.", "r²SCAN puts Cu's and Ag's filled d levels too high, so such a compound's gap is typically 0.6 to 1.1 eV too narrow, and can close."], "structure": {"cell": {"a": 3.983, "b": 13.748, "c": 13.769}, "sites": [["Rb", "4c", 0, 0.1068, 0.25], ["Tb", "8f", 0, 0.3656, 0.0618], ["Cu", "4c", 0, 0.8342, 0.25], ["S", "4a", 0, 0, 0], ["S", "4c", 0, 0.4239, 0.25], ["S", "8f", 0, 0.2602, 0.6096]], "relaxed_in": "r²SCAN", "starting_structure": "a calculated one from the Open Quantum Materials Database"}, "values": {"electron_mass_mₑ": 0.64, "electron_masses_by_direction_mₑ": {"along a": 0.31, "along b": 0.98, "along c": 2.2}, "electron_density_of_states_mass_mₑ": 0.87, "effective_density_of_conduction_states_at_300_K_per_cm3": 2e+19, "conduction_bottom_at": "zone-boundary point k = (0, 1, 0)", "distance_to_the_next_conduction_band_eV": 0.0, "hole_mass_mₑ": 1.1, "hole_masses_by_direction_mₑ": {"along a": 0.52, "along c": 1.7, "along b": 5.3}, "hole_density_of_states_mass_mₑ": 1.4, "effective_density_of_valence_states_at_300_K_per_cm3": 4.1e+19, "valence_top_at": "Γ", "distance_to_the_next_valence_band_eV": 0.03}, "ground_state": {"method": "r²SCAN", "program": "our DFT code", "energy_above_hull_meV_per_atom": 0, "magnetic_order_without_4f_moments": "none"}, "run_times": {"this_property": ["Our DFT code, r²SCAN single point with band energies, 5 runs (16 atoms, 24 k-points): from 9 s (bands at 243 k-points) to 60 s (bands at 320 k-points) on 16 vCPUs, summing to 2.1 min.", "Our DFT code, r²SCAN single point with band energies (16 atoms, 24 k-points, bands at 21 k-points): 29 s on 4 vCPUs (Intel Xeon).", "BoltzTraP2, band interpolation and Boltzmann transport (16 atoms, 7 bands, 406 irreducible k-points): 18 s on 4 vCPUs (Intel Xeon).", "Together these used 37 vCPU-minutes."]}}